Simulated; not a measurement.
{"formula": "CuIrO4", "space_group": "Cmmm", "property": "surface energy and work function", "of": {"face": "(1 0 0)", "termination": "O, with CuIrO2 at 1.86 Å beneath it as cut"}, "method": {"name": "r²SCAN on a slab", "program": "dft", "known_error": "In our r²SCAN tests on four faces of Fe and Ni, work functions were 0.25 to 1.0 eV too low, and Fe's mean surface energy matched measurement; other magnets' are untested."}, "notes": ["The slab was started in the crystal's magnetic order, and no other was tried at the face.", "The surface stress is rough: in our test on one face of a metal, it went from 0.8 to 1.9 N/m with the mesh and the thickness.", "The moments are sizes, for each element's outermost atoms, however deep those lie. Each is within a sphere whose radius is about 0.4 of its atom's shortest bond, so a change in that bond at the face changes the value by that alone.", "The cut isn't flat, but goes round some atoms.", "The cut breaks 20.4 Cu–O (2.00 Å) bonds per nm², for the two new faces together.", "The slab is bare and stoichiometric. A learned potential (PET-OMat) chose its cut and starting positions, from which r²SCAN relaxed it. A reconstruction may have been missed, and no other thickness was tried.", "The values leave out spin–orbit coupling.", "The remaining notes are on the crystal's structure and ground state.", "r²SCAN binds monovalent Cu in oxides too weakly against divalent Cu and the metal, by about 0.1 eV for each Cu atom in our test against measurement. So it makes Cu₂O unstable against CuO and Cu, though the real one is stable.", "Without a U, r²SCAN can turn an insulating oxide or halide with moments into a metal.", "The magnetic orders were compared without spin–orbit coupling, which is strong on Ir, and can change which is lowest.", "r²SCAN can give a metal moments that are too large, or that the real one lacks, and can choose the wrong order."], "values": {"surface_energy_J_per_m2": 1.06, "work_function_eV": 6.8, "tensile_surface_stress_averaged_over_directions_N_per_m": 0.2, "outer_atoms_move_out_from_slab_middle_A": {"O": -0.01}, "moment_within_spheres_of_topmost_atoms_μB": {"Cu": 0.53, "Ir": 0.2}, "their_moment_within_spheres_in_the_crystal_μB": {"Cu": 0.66, "Ir": 0.42}}, "structure": {"cell": {"a": 6.246, "b": 6.329, "c": 3.103}, "sites": [["Cu", "2a", 0, 0, 0], ["Ir", "2c", 0.5, 0, 0.5], ["O", "4h", 0.203, 0, 0.5], ["O", "4i", 0, 0.3064, 0]], "relaxed_in": "r²SCAN", "starting_structure": "a calculated one, made by putting other elements into a structure from the Materials Project or the Crystallography Open Database and relaxing it with the learned potential PET-OMat", "slab": {"atoms": 24, "thickness_A": 12.5, "surface_cell": {"a": 3.1, "b": 6.33, "gamma": 90.0}}}, "ground_state": {"method": "r²SCAN", "program": "dft", "energy_above_hull_meV_per_atom": 21, "magnetic_order": "antiferromagnetic"}, "notes_on_the_results": {"notes": ["The remaining notes are on the crystal's structure and ground state.", "Another structure of this formula, one from Alexandria in space group I4_1md, lies 9 meV per atom below the crystal."]}, "run_times": {"this_property": ["The learned potential PET-OMat, first guess at the structure, which DFT may not use (12 atoms): 10 s on 4 vCPUs (AMD EPYC).", "The learned potential PET-OMat, screening and relaxations of candidate slabs, 3 runs (at most 96 atoms): from 47 s (1 face) to 6.5 min (13 faces) on 16 vCPUs (AMD EPYC), summing to 9.1 min.", "r²SCAN relaxation in a fixed cell, 3 runs (spin-polarised, cell with vacuum): from 55 s (24 atoms, 72 k-points, 5 steps) to 7.0 min (72 atoms, 36 k-points, 6 steps) on 16 vCPUs (AMD EPYC), summing to 8.9 min.", "r²SCAN single point, 6 runs (spin-polarised): from 20 s (12 atoms, 1,782 k-points) to 7.1 min (72 atoms, 81 k-points, cell with vacuum) on 16 vCPUs (AMD EPYC), summing to 12 min.", "Together these used 7.9 vCPU-hours.", "These runs were for 3 cuts of its faces together."]}}